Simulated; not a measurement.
{"material": "amorphous As₃₉Te₆₁", "family": "chalcogenide glasses", "design": {"Ge": 0, "As": 39, "Sb": 0, "Si": 0, "Ga": 0, "chalcogens": {"Te": 100}}, "nominal_atomic_percent": {"As": 39, "Te": 61.0}, "method": "A learned potential (a NEP fitted to r²SCAN-D3) cooled 16 melts of about 400 atoms from 1400 K at 0.5 K/ps in LAMMPS. The melts were cooled under 0.1 GPa, which was then released. The densities and neighbours are the potential's, at 300 K, over the 16 that stayed amorphous. The mean coordination counts an atom's neighbours, which lie within 1.18 times the sum of the covalent radii. The neighbours are counted in the same way. The rest are means over small cells, which the potential quenched faster. r²SCAN-D3 in the DFT code relaxed the atoms without spin, in a cell whose volume the potential had set, and HSE06 was run on the result. A gap lies between a cell's highest filled and lowest empty levels at Γ. The gap without tail states leaves about four orbitals per hundred atoms out of each band. The formation energy is from the elements' crystals, with no correction. The quench is many orders of magnitude faster than any real melt's, and the glass has no hydrogen or pores, so a deposited film may be denser or lighter. This composition may crystallise or unmix when it is really melted. In tests r²SCAN-D3 lowered the potential's resting cells by 20 to 75 meV/atom, so the potential's structures are approximate.", "check_against_measurements": {"summary": "This method's density was compared with 44 bulk chalcogenide glasses. It was 5% low on average and 12% low at worst, and a change between any two was off by 4.4% (root mean square). Between like glasses of one series it did no better than keeping the volume of an atom constant. The error follows the composition, for a reason that is unchecked. Ge–As–Se glasses with at most 25% Ge and at least 60% Se were 6 to 10% too light and GeS₂ 12%, while selenides with 33 to 40% Ge were within 2%, glasses with Ga within about 3%, and tellurides 0 to 5% too light. The number density is the same quantity over the known mean mass, so it has the same errors. No deposited film was compared, and nor was any gap, formation energy or coordination number.", "properties": {"density": {"bar": "met", "least_change_taken_as_resolved": "13%"}, "number density": {"bar": "met", "least_change_taken_as_resolved": "13%"}}}, "density_g_per_cm3": {"mean": 5.463, "standard_error": 0.005}, "atoms_per_nm3": {"mean": 30.73, "standard_error": 0.028}, "mean_coordination": {"mean": 2.589, "standard_error": 0.009}, "formation_energy_ev_per_atom": {"mean": 0.113, "standard_error": 0.003}, "r2scan_gap_ev": {"mean": 0.49, "standard_error": 0.076}, "r2scan_gap_without_tail_states_ev": {"mean": 0.951, "standard_error": 0.031}, "hse06_gap_ev": {"mean": 0.747, "standard_error": 0.099}, "hse06_gap_without_tail_states_ev": {"mean": 1.262, "standard_error": 0.042}, "each_glass_density_g_per_cm3": [5.444, 5.461, 5.472, 5.44, 5.489, 5.465, 5.455, 5.452, 5.488, 5.487, 5.462, 5.485, 5.429, 5.472, 5.432, 5.471], "neighbours": {"As": {"As": {"number": 1.368, "distance_angstrom": 2.513}, "Te": {"number": 1.685, "distance_angstrom": 2.683}}, "Te": {"As": {"number": 1.078, "distance_angstrom": 2.683}, "Te": {"number": 1.215, "distance_angstrom": 2.924}}}, "small_cells": {"asked": 6, "relaxed": 6, "with_hse06": 6, "whose_relaxation_ended_early": 0, "with_crystalline_order": 0}, "run_times": ["a learned potential's quench at 0.5 K/ps in LAMMPS, 4 melts to a run, 4 runs (400 atoms): 4,642 to 4,700 s each on 4 vCPUs (Intel Xeon).", "a learned potential's quench of 6 small cells in LAMMPS (82 atoms): 190 s on 4 vCPUs (Intel Xeon).", "r²SCAN-D3 relaxation, 6 runs (82 atoms): 187 to 365 s each on 16 vCPUs (AMD EPYC).", "r²SCAN-D3 single point, 6 runs (82 atoms): 10 to 35 s each on 16 vCPUs (AMD EPYC, Intel Xeon).", "HSE06 single point, 6 runs (82 atoms): 28 to 92 s each on 16 vCPUs (AMD EPYC, Intel Xeon)."]}